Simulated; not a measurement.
{"formula": "Ca2RhGe2", "space_group": "P4/mbm", "property": "relaxed structure and formation energy", "method": {"name": "r²SCAN", "program": "dft", "known_error": "On alloys and other crystals with few anions or none in our tests, it missed measured formation enthalpies by 0.05 eV per atom and volumes by 1.5% on average. Its competing phases and elements may have used any of our builds. Put on one zero, their energies agreed within 0.13 meV per atom in nine of ten, but about one magnetic run in fifty ended in another state."}, "notes": ["A learned potential took the relaxation's first steps, and DFT finished it. No distortion of lower symmetry was looked for, except any that an order of spins or orbitals brings, so the crystal may be unstable against one.", "The hull is built from a list of measured and predicted phases of these elements, in the same method. Most of those were relaxed by a learned potential and then loosely by DFT, which in a few left the potential's cell as it was.", "In our tests the cohesive energies of 22 transition metals missed by 0.4 eV per atom on average, and a compound carries its elements' errors in proportion.", "The states at the Fermi level are averaged over about 0.1 eV.", "The formation energy is relative to fcc Ca, fcc Rh and diamond Ge."], "structure": {"cell": {"a": 6.716, "c": 4.555}, "sites": [["Ca", "4g", 0.1754, 0.6754, 0], ["Rh", "2b", 0, 0, 0.5], ["Ge", "4h", 0.3651, 0.8651, 0.5]], "relaxed_in": "r²SCAN", "before_relaxation": {"source": "a calculated one from the Alexandria database", "space_group": "P4/mbm", "cell": {"a": 6.757, "c": 4.585}, "sites": [["Ca", "4g", 0.1753, 0.6753, 0], ["Rh", "2b", 0, 0, 0.5], ["Ge", "4h", 0.3646, 0.8646, 0.5]]}}, "values": {"formation_energy_eV_per_atom": -0.71, "energy_above_hull_meV_per_atom": 92, "cohesive_energy_eV_per_atom": 4.18, "band_gap_eV": 0.0, "states_at_fermi_level_per_eV_per_atom": 0.35, "unenhanced_sommerfeld_coefficient_mJ_per_K2_per_mol_of_atoms": 0.82, "density_g_per_cm3": 5.31, "volume_Å3_per_atom": 20.55, "magnetic_order": "none", "dimensions_of_bonding": 3, "is_polar": false, "nearest_neighbours_Å": {"Ge–Ge": 2.56, "Rh–Ge": 2.61, "Ca–Ge": 2.9}, "neighbours": {"Ca": "6 Ge (2 at 2.90 and 4 at 3.10 Å), 5 Ca (1 at 3.33 and 4 at 3.50 Å) and 4 Rh at 3.37 Å", "Rh": "4 Ge at 2.61 Å and 8 Ca at 3.37 Å", "Ge": "1 Ge at 2.56 Å, 2 Rh at 2.61 Å and 6 Ca (2 at 2.90 and 4 at 3.10 Å)"}, "lowest_mixture_of_other_formulas": [{"formula": "CaRh2Ge2", "space_group": "I4/mmm", "share_of_atoms": 0.5, "formation_energy_eV_per_atom": -0.867, "structure_is_from": "the Materials Project"}, {"formula": "Ca2Ge", "space_group": "Pnma", "share_of_atoms": 0.3, "formation_energy_eV_per_atom": -0.723, "structure_is_from": "the Materials Project"}, {"formula": "CaGe", "space_group": "Cmcm", "share_of_atoms": 0.2, "formation_energy_eV_per_atom": -0.757, "structure_is_from": "the Materials Project"}], "energy_above_that_mixture_meV_per_atom": 92}, "notes_on_the_results": {"notes": ["Another structure of this formula, one from OQMD in space group C2/m, lies 83 meV per atom below the crystal. That structure has a formation energy of −0.793 eV per atom and 21.5 Å³ per atom, and is listed with 10 atoms in its primitive cell. On its own mesh of k-points, that structure's gap is zero in r²SCAN.", "No lower state came from starting with parallel or opposed spins."]}, "run_times": {"relaxation_and_ground_state": ["The learned potential PET-MAD, first guess at the structure, which DFT may not use (10 atoms): 8 s on 4 vCPUs (AMD EPYC).", "r²SCAN single point, 8 runs (10 atoms): from 10 s (160 k-points, light settings) to 27 s (432 k-points) on 4 vCPUs (Intel Xeon), summing to 2.3 min.", "r²SCAN single point, 4 runs (20 atoms, spin-polarised, light settings): from 9 s (100 k-points) to 22 s (96 k-points) on 16 vCPUs, summing to 60 s.", "r²SCAN relaxation (10 atoms, 180 k-points, 4 steps): 17 s on 4 vCPUs (Intel Xeon).", "r²SCAN single point with band energies (10 atoms, 216 k-points, bands at 128 k-points): 11 s on 16 vCPUs (Intel Xeon).", "Together these used 30 vCPU-minutes."]}}